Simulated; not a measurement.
{"formula": "Rb4Hg3F10", "space_group": "I4/mmm", "property": "elastic stiffness", "method": {"name": "r²SCAN, from the stresses under strains of about 1% with the atoms relaxed, at 0 K", "program": "dft", "known_error": "In our tests of r²SCAN on semiconductors and insulators without moments, the bulk modulus was typically 6% from the measured one (167 crystals), and the shear modulus 4%, mostly too high (57)."}, "notes": ["The constants are the independent ones, in Voigt's notation, with x along a and y in the plane of a and b.", "The first three moduli are a polycrystal's, as Hill's means of Reuss's and Voigt's bounds, and they give the sound speeds and the Debye temperature. The hydrostatic bulk modulus is a single crystal's, in the limit of zero pressure. The minimum conductivity is Cahill's estimate of what vibrations alone would carry in the same solid fully disordered, at high temperature, and isn't the crystal's.", "An elastically stable crystal can still have unstable vibrations.", "The values leave out spin–orbit coupling.", "The remaining notes are on the crystal's structure and ground state.", "The gap of a halide in r²SCAN is typically 25 to 35% too narrow, by our tests.", "With spin–orbit coupling a gap in r²SCAN is usually too narrow, so it needn't be nearer the real one than the gap without."], "values": {"bulk_modulus_GPa": 47.8, "shear_modulus_GPa": 13.4, "young_modulus_GPa": 36.8, "poisson_ratio": 0.37, "elastically_stable": true, "elastic_constants_GPa": {"C11": 83.9, "C12": 28.0, "C13": 32.4, "C33": 76.7, "C44": 8.4, "C66": 8.8}, "density_g_per_cm3": 5.71, "hydrostatic_bulk_modulus_GPa": 47.8, "bulk_modulus_bounds_GPa": [47.8, 47.8], "shear_modulus_bounds_GPa": [11.6, 15.2], "universal_anisotropy_index": 1.5, "bulk_over_shear_modulus": 3.56, "young_moduli_along_x_y_z_GPa": [67.3, 67.3, 57.9], "linear_compressibilities_along_x_y_z_per_TPa": [6.83, 6.83, 7.26], "longitudinal_sound_speed_km_per_s": 3.39, "transverse_sound_speed_km_per_s": 1.53, "mean_sound_speed_km_per_s": 1.73, "debye_temperature_K": 192, "minimum_lattice_thermal_conductivity_W_per_m_K": 0.5}, "structure": {"cell": {"a": 4.559, "c": 31.697}, "sites": [["Rb", "4e", 0, 0, 0.2989], ["Rb", "4e", 0, 0, 0.4304], ["Hg", "2a", 0, 0, 0], ["Hg", "4e", 0, 0, 0.1431], ["F", "4c", 0, 0.5, 0], ["F", "4e", 0, 0, 0.0714], ["F", "4e", 0, 0, 0.2136], ["F", "8g", 0, 0.5, 0.1397]], "relaxed_in": "r²SCAN", "starting_structure": "a calculated one from the Alexandria database"}, "ground_state": {"method": "r²SCAN", "program": "dft", "energy_above_hull_meV_per_atom": 6, "magnetic_order": "none"}, "run_times": {"this_property": ["r²SCAN relaxation in a fixed cell for the elastic constants, 5 runs (17 atoms, 81 k-points): from 13 s (4 steps) to 34 s (8 steps) on 16 vCPUs (Intel Xeon), summing to 1.8 min."]}}